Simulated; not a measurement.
{"material": "amorphous SiO₂/largely crystalline HfO₂ with an oxide layer of 75% Dy and 25% Sc", "family": "dipole layers between amorphous silica and largely crystalline hafnia", "design": {"dopant": "Sc", "codopant": "Dy", "share": 75}, "added_cations_1e14_per_cm2": {"Dy": 5.44, "Sc": 1.81}, "method": "Learned potentials made this structure. NEP89 quenched the two films, and PET-MAD relaxed them, and then, with every mass set to 25 u, melted the middle of the stack at 5000 K, held it at 3200 K for 4.5 ps, cooled it to 1400 K in 9 ps and then to 100 K, and relaxed it. r²SCAN in our DFT code at 500 eV (PAW, Γ point, dipole correction) then relaxed it for up to 12 steps, towards 0.12 eV/Å. Atoms tagged 0 stayed where the potentials put them, and those tagged 2 moved as one body. The undoped stacks' and crystalline oxides' values were calculated beforehand in our DFT code, with the same PAW files. A threshold shift is the vacuum step of a blank, which is the same stack with a layer of HfO₂, less this stack's. The learned potential is poor for open 4f shells, so it melted Y in place of Dy, and only the DFT relaxation tells the two apart. There Dy is trivalent, with its 4f electrons held in the core, so their levels are left out of the gap.", "check_against_measurements": "This method missed its check: for six elements, differences between mean shifts were 0.32 V off, where 0.25 was allowed and predicting no change gives 0.44. That supports a large change's direction, and not its size. The other quantities are unchecked. Measured with Dy alone, in other stacks: about −0.25 V from a 1 nm cap, of which an unknown share reached the interface (Van Elshocht et al., Journal of Vacuum Science and Technology B 27, 209, 2009). Measured with Sc alone, in other stacks: −0.05 V for a whole film of its oxide, with fixed charge taken out (Adachi et al., ECS Transactions 11(4), 157, 2007).", "limits": "There is no silicon channel, gate metal or fixed charge, and the layer was put at the interface by hand. The potentials have no explicit long-range electrostatics. PET-MAD's energies favour large dipoles more than r²SCAN's do, so it probably exaggerates differences between layers. The slab's free faces can set its gap. The melt's height is fixed by an assumed volume for each oxide, which the added thickness mostly repeats.", "note": "This is one small glass. Its step scatters from glass to glass by 0.6 to 1.2 V, depending on the layer, so only the mean of many is a prediction. A state's shares are as our DFT code divides it among the atoms, and another division would give other shares.", "caution": "Some of these results are doubtful; see the notes after them.", "zero_of_the_shifts": "The blank only adds HfO₂ to HfO₂, which should shift nothing, yet its vacuum step lies 0.26 ± 0.05 V from that of the stack with no layer, for an unknown cause. So the zero of these shifts is unsure by about that much, and those from the blank were mostly more negative than the measured ones.", "threshold_shift_of_all_cells_V": {"mean": -0.432, "standard_error": 0.078, "cells": 127, "mean_from_the_stack_with_no_layer": -0.169}, "r2SCAN": {"vacuum_step_hafnia_less_silica_eV": -1.42, "slab_gap_eV": 3.99, "highest_filled_state_shares": {"O": 0.95, "Si": 0.0, "Hf": 0.05, "Sc": 0.0, "Dy": 0.0}, "lowest_empty_state_shares": {"O": 0.49, "Si": 0.0, "Hf": 0.39, "Sc": 0.04, "Dy": 0.08}, "threshold_shift_V": 0.33, "largest_force_left_eV_per_angstrom": 0.072, "dopants": {"Dy": {"effective_coordination_number": 5.09, "oxygen_bond_angstrom": 2.257, "share_of_its_oxygens_on_Si": 0.35, "share_of_its_oxygens_on_Hf": 0.62}, "Sc": {"effective_coordination_number": 4.73, "oxygen_bond_angstrom": 2.062, "share_of_its_oxygens_on_Si": 0.3, "share_of_its_oxygens_on_Hf": 0.6}}, "Si_O_Si_bridges": 44, "oxygens_on_one_Si": 8, "O_O_bonds": 0}, "structure_from_the_learned_potentials": {"cell_angstrom": [10.5, 10.5, 29.0], "elements": "O O O Si O O Si Si O O O O O O Si O O Si Si O O O Si O O Si Si Si Si O O O Si Si O O O O O O O O O Si O Si O O O O O O Si Si Si O Si O Si O Si O O Si O Si Si O O O O O O O Hf Hf O O O Hf O O O Hf O Hf Hf O O O O Hf O Hf O O Hf O Hf O Hf O O Hf O Hf O O O O O O Hf O O O O Hf Hf Hf O O O O O Hf O Hf O O O Hf Hf Hf O O Hf O Hf O O O O O Sc O O Dy Dy O O O Sc O O Dy O Dy Dy O O O Dy O", "tags": "01010100010011000111100111110000001010000111001100110011100000001111001121211112211112222111111121111222212212222111221122211112121121122122112111111111111111111111", "positions_angstrom": [[1.491, 1.993, 8.708], [3.254, 5.183, 12.232], [9.067, 2.102, 5.202], [6.184, 7.96, 11.205], [9.126, 8.83, 7.36], [3.703, 2.416, 10.157], [10.117, 4.784, 8.084], [3.852, 3.66, 6.371], [1.049, 8.034, 7.427], [5.09, 8.496, 10.097], [8.272, 7.332, 5.36], [5.706, 0.946, 7.929], [7.446, 2.23, 9.533], [0.352, 10.109, 8.915], [5.2, 6.271, 6.986], [8.322, 10.027, 5.165], [3.523, 3.583, 7.931], [0.78, 0.911, 9.782], [4.514, 2.347, 11.538], [0.358, 3.967, 12.342], [7.621, 7.746, 10.474], [2.605, 4.09, 5.459], [10.39, 8.672, 8.362], [1.642, 0.524, 11.072], [9.07, 5.983, 11.591], [8.439, 2.107, 10.791], [6.595, 0.136, 11.438], [9.782, 4.573, 11.291], [1.323, 4.971, 5.834], [8.034, 4.657, 5.556], [4.728, 7.453, 5.98], [4.507, 6.543, 8.433], [7.152, 0.854, 8.68], [3.943, 8.838, 6.276], [5.129, 0.812, 11.601], [4.949, 4.838, 6.281], [10.055, 4.581, 9.682], [9.481, 3.463, 7.38], [6.614, 1.457, 5.483], [8.233, 0.871, 7.461], [0.058, 4.29, 5.094], [7.076, 10.296, 9.889], [5.681, 3.391, 11.77], [3.954, 7.871, 9.126], [1.112, 4.947, 7.462], [1.286, 8.006, 5.814], [9.881, 1.589, 10.335], [3.411, 2.347, 12.752], [4.82, 10.1, 5.849], [6.773, 6.34, 7.247], [8.582, 3.481, 11.628], [10.039, 7.651, 9.564], [9.26, 3.594, 5.763], [5.319, 1.043, 6.339], [2.643, 3.15, 9.194], [2.87, 7.2, 10.139], [0.652, 7.627, 12.779], [9.29, 6.03, 7.445], [9.034, 8.709, 5.735], [0.013, 8.662, 5.086], [8.076, 6.075, 6.363], [2.578, 8.879, 5.426], [1.52, 6.485, 5.337], [8.101, 0.973, 5.838], [6.466, 9.243, 12.208], [2.449, 5.843, 10.964], [9.137, 7.465, 10.895], [2.186, 4.54, 9.982], [3.565, 8.89, 7.855], [4.25, 2.17, 5.943], [1.125, 6.472, 11.698], [7.81, 1.116, 11.972], [6.891, 5.394, 23.208], [5.754, 1.94, 17.38], [4.179, 5.631, 23.308], [2.638, 8.743, 19.365], [7.105, 7.251, 18.984], [0.807, 9.375, 16.25], [2.671, 5.396, 17.706], [4.295, 1.728, 23.347], [8.203, 0.28, 23.35], [0.143, 6.858, 14.126], [7.487, 3.948, 20.094], [5.892, 8.777, 18.924], [7.542, 2.319, 15.418], [6.96, 7.322, 22.521], [1.397, 3.587, 21.738], [5.257, 7.344, 23.74], [10.476, 3.511, 23.327], [6.244, 0.214, 19.757], [1.627, 7.81, 17.937], [6.503, 3.875, 16.126], [9.891, 7.073, 19.191], [10.029, 8.362, 17.547], [8.342, 1.365, 20.869], [1.208, 1.777, 14.147], [9.553, 9.102, 23.143], [2.158, 6.857, 20.214], [4.08, 5.129, 19.391], [7.932, 4.816, 17.315], [4.329, 0.52, 16.817], [8.019, 8.079, 23.914], [8.306, 6.204, 21.376], [9.169, 5.131, 22.901], [5.686, 1.978, 21.914], [9.912, 0.945, 19.346], [2.709, 2.138, 22.265], [4.889, 5.418, 21.493], [9.674, 0.859, 15.45], [2.325, 5.044, 22.744], [2.974, 0.02, 23.507], [8.478, 9.035, 21.432], [6.381, 3.9, 21.759], [1.084, 10.221, 19.782], [3.261, 9.496, 21.196], [3.739, 10.077, 18.384], [10.252, 6.791, 23.387], [4.168, 8.958, 22.977], [1.006, 5.814, 18.792], [1.14, 0.821, 16.014], [4.626, 3.678, 23.822], [5.487, 0.039, 23.467], [8.014, 3.318, 22.806], [3.166, 10.495, 15.283], [10.055, 4.429, 18.794], [6.542, 2.155, 19.244], [2.353, 4.965, 14.985], [9.38, 1.823, 22.684], [9.061, 9.952, 18.34], [0.201, 0.374, 23.294], [5.003, 4.604, 17.539], [3.377, 3.979, 16.41], [6.823, 0.138, 21.841], [8.359, 5.728, 19.334], [2.322, 4.277, 19.978], [2.872, 7.372, 23.203], [1.682, 0.242, 21.774], [0.123, 6.311, 16.788], [1.288, 6.849, 21.996], [5.793, 8.792, 21.574], [0.347, 1.861, 21.1], [0.106, 5.18, 21.333], [0.83, 8.818, 22.11], [5.066, 3.431, 19.888], [2.058, 3.769, 13.345], [7.038, 5.143, 14.669], [9.867, 8.367, 12.054], [5.392, 4.97, 13.108], [2.507, 0.254, 13.007], [0.354, 1.744, 17.748], [4.785, 3.737, 15.014], [8.306, 1.959, 18.208], [9.52, 3.368, 17.217], [5.724, 6.737, 12.066], [4.369, 7.509, 19.106], [1.74, 7.159, 15.635], [8.623, 8.139, 16.238], [9.368, 2.433, 13.99], [8.929, 6.118, 15.346], [2.87, 2.084, 16.783], [1.825, 8.596, 13.321], [5.978, 9.671, 17.062], [7.886, 0.35, 16.584], [9.858, 3.954, 15.347]]}, "structure_after_r2SCAN": {"cell_angstrom": [10.5, 10.5, 29.0], "elements": "O O O Si O O Si Si O O O O O O Si O O Si Si O O O Si O O Si Si Si Si O O O Si Si O O O O O O O O O Si O Si O O O O O O Si Si Si O Si O Si O Si O O Si O Si Si O O O O O O O Hf Hf O O O Hf O O O Hf O Hf Hf O O O O Hf O Hf O O Hf O Hf O Hf O O Hf O Hf O O O O O O Hf O O O O Hf Hf Hf O O O O O Hf O Hf O O O Hf Hf Hf O O Hf O Hf O O O O O Sc O O Dy Dy O O O Sc O O Dy O Dy Dy O O O Dy O", "tags": "01010100010011000111100111110000001010000111001100110011100000001111001121211112211112222111111121111222212212222111221122211112121121122122112111111111111111111111", "positions_angstrom": [[1.491, 1.993, 8.708], [3.222, 5.206, 12.161], [9.067, 2.102, 5.202], [6.171, 8.002, 11.152], [9.126, 8.83, 7.36], [3.703, 2.374, 10.105], [10.117, 4.784, 8.084], [3.852, 3.66, 6.371], [1.049, 8.034, 7.427], [5.077, 8.554, 10.06], [8.272, 7.332, 5.36], [5.706, 0.946, 7.929], [7.406, 2.249, 9.508], [0.318, 10.117, 8.909], [5.2, 6.271, 6.986], [8.322, 10.027, 5.165], [3.523, 3.583, 7.931], [0.739, 0.933, 9.754], [4.532, 2.336, 11.471], [0.317, 4.004, 12.295], [7.595, 7.764, 10.407], [2.605, 4.09, 5.459], [10.39, 8.672, 8.362], [1.594, 0.557, 11.039], [9.018, 6.023, 11.575], [8.412, 2.15, 10.753], [6.623, 0.151, 11.423], [9.746, 4.624, 11.264], [1.323, 4.971, 5.834], [8.034, 4.657, 5.556], [4.728, 7.453, 5.98], [4.507, 6.543, 8.433], [7.152, 0.854, 8.68], [3.943, 8.838, 6.276], [5.151, 0.805, 11.568], [4.949, 4.838, 6.281], [10.039, 4.612, 9.672], [9.481, 3.463, 7.38], [6.614, 1.457, 5.483], [8.233, 0.871, 7.461], [0.058, 4.29, 5.094], [7.121, 10.299, 9.884], [5.698, 3.388, 11.642], [3.951, 7.88, 9.112], [1.112, 4.947, 7.462], [1.286, 8.006, 5.814], [9.849, 1.638, 10.286], [3.438, 2.368, 12.681], [4.82, 10.1, 5.849], [6.773, 6.34, 7.247], [8.542, 3.528, 11.583], [10.031, 7.63, 9.535], [9.26, 3.594, 5.763], [5.319, 1.043, 6.339], [2.637, 3.137, 9.179], [2.851, 7.214, 10.102], [0.637, 7.679, 12.681], [9.29, 6.03, 7.445], [9.034, 8.709, 5.735], [0.013, 8.662, 5.086], [8.076, 6.075, 6.363], [2.578, 8.879, 5.426], [1.52, 6.485, 5.337], [8.101, 0.973, 5.838], [6.511, 9.253, 12.186], [2.411, 5.856, 10.906], [9.106, 7.491, 10.849], [2.165, 4.528, 9.951], [3.565, 8.89, 7.855], [4.25, 2.17, 5.943], [1.079, 6.494, 11.616], [7.812, 1.157, 11.952], [6.775, 5.587, 22.968], [5.664, 2.117, 17.172], [4.063, 5.824, 23.068], [2.521, 8.906, 19.155], [6.995, 7.421, 18.755], [0.738, 9.504, 16.056], [2.561, 5.585, 17.475], [4.18, 1.922, 23.107], [8.087, 0.473, 23.11], [0.103, 6.935, 14.018], [7.386, 4.131, 19.863], [5.779, 8.94, 18.729], [7.492, 2.464, 15.234], [6.845, 7.515, 22.282], [1.281, 3.78, 21.499], [5.142, 7.537, 23.501], [10.361, 3.705, 23.087], [6.143, 0.395, 19.522], [1.527, 7.952, 17.737], [6.423, 4.01, 15.946], [9.802, 7.239, 18.996], [9.937, 8.512, 17.33], [8.224, 1.556, 20.637], [1.184, 1.873, 14.008], [9.438, 9.295, 22.903], [2.09, 7.015, 20.002], [3.977, 5.36, 19.177], [7.84, 4.986, 17.11], [4.268, 0.656, 16.639], [7.904, 8.273, 23.674], [8.19, 6.397, 21.137], [9.053, 5.324, 22.662], [5.57, 2.171, 21.674], [9.795, 1.111, 19.127], [2.594, 2.331, 22.026], [4.773, 5.611, 21.253], [9.616, 0.987, 15.276], [2.209, 5.237, 22.505], [2.858, 0.214, 23.267], [8.362, 9.228, 21.193], [6.265, 4.093, 21.52], [0.979, 10.391, 19.539], [3.149, 9.687, 20.961], [3.671, 10.203, 18.193], [10.136, 6.984, 23.148], [4.053, 9.151, 22.737], [0.898, 5.958, 18.605], [1.061, 0.945, 15.874], [4.51, 3.872, 23.582], [5.371, 0.232, 23.228], [7.898, 3.511, 22.566], [3.109, 10.593, 15.144], [9.946, 4.579, 18.6], [6.441, 2.336, 19.033], [2.247, 5.022, 14.857], [9.264, 2.016, 22.444], [8.975, 10.115, 18.111], [0.085, 0.567, 23.055], [4.92, 4.801, 17.34], [3.305, 4.099, 16.274], [6.707, 0.331, 21.602], [8.261, 5.901, 19.11], [2.217, 4.461, 19.743], [2.756, 7.565, 22.963], [1.567, 0.435, 21.534], [-0.006, 6.454, 16.624], [1.173, 7.042, 21.756], [5.678, 8.986, 21.334], [0.233, 2.048, 20.861], [-0.003, 5.375, 21.082], [0.715, 9.011, 21.87], [4.971, 3.639, 19.659], [2.041, 3.782, 13.266], [6.966, 5.242, 14.482], [9.84, 8.423, 11.974], [5.352, 4.982, 12.957], [2.489, 0.297, 12.942], [0.26, 1.911, 17.557], [4.692, 3.846, 14.859], [8.2, 2.109, 17.992], [9.414, 3.518, 17.02], [5.654, 6.788, 11.979], [4.27, 7.65, 18.894], [1.697, 7.204, 15.528], [8.533, 8.313, 16.016], [9.323, 2.564, 13.837], [8.828, 6.266, 15.168], [2.795, 2.203, 16.621], [1.829, 8.626, 13.202], [5.894, 9.819, 16.865], [7.801, 0.478, 16.367], [9.78, 4.107, 15.174]]}, "notes_on_the_results": {"known_limit": "Where our DFT code holds a lanthanide's 4f shell in the core, it uses pslibrary's PAW files with an added f projector. That projector was set by agreement with VASP, so a repeat in VASP isn't wholly independent. "}, "run_times": ["melt and quench of 2 cells with the learned potential PET-MAD, 64 runs (164 atoms): 2,870 to 5,125 s each on 4 vCPUs (AMD EPYC).", "r²SCAN relaxation in our DFT code, 128 runs (164 atoms): 122 to 1,159 s each on 16 vCPUs (AMD EPYC, Intel Xeon).", "HSE06 single point in our DFT code, 4 runs (164 atoms): 461 to 818 s each on 16 vCPUs (AMD EPYC, Intel Xeon)."]}